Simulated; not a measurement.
{"material": "amorphous SiO₂/largely crystalline HfO₂ with an oxide layer of 75% Gd and 25% Ca", "family": "dipole layers between amorphous silica and largely crystalline hafnia", "design": {"dopant": "Gd", "codopant": "Ca", "share": 25}, "added_cations_1e14_per_cm2": {"Ca": 1.81, "Gd": 5.44}, "method": "Learned potentials made this structure. NEP89 quenched the two films, and PET-MAD relaxed them, and then, with every mass set to 25 u, melted the middle of the stack at 5000 K, held it at 3200 K for 4.5 ps, cooled it to 1400 K in 9 ps and then to 100 K, and relaxed it. r²SCAN in VASP at 420 eV (PAW, Γ point, dipole correction) then relaxed it for up to 12 steps, towards 0.12 eV/Å. Atoms tagged 0 stayed where the potentials put them, and those tagged 2 moved as one body. A threshold shift is the vacuum step of a blank, which is the same stack with a layer of HfO₂, less this stack's. The learned potential is poor for open 4f shells, so it melted Y in place of Gd, and only the DFT relaxation tells the two apart. There Gd is trivalent, with its 4f electrons held in the core, so their levels are left out of the gap. Our DFT code has no PAW file of Eu, Gd or Yb with 4f in the core, so VASP calculated these cells. The undoped ones are our DFT code's.", "check_against_measurements": "This method missed its check: for six elements, differences between mean shifts were 0.32 V off, where 0.25 was allowed and predicting no change gives 0.44. That supports a large change's direction, and not its size. The other quantities are unchecked. No measured shift was compared for Ca. Measured with Gd alone, in other stacks: about −0.35 V from a cap of unknown dose, though +0.11 V without the gate's silicon overlayer (Caraveo-Frescas et al., Applied Physics Letters, 2012).", "limits": "There is no silicon channel, gate metal or fixed charge, and the layer was put at the interface by hand. The potentials have no explicit long-range electrostatics. PET-MAD's energies favour large dipoles more than r²SCAN's do, so it probably exaggerates differences between layers. The slab's free faces can set its gap. The melt's height is fixed by an assumed volume for each oxide, which the added thickness mostly repeats.", "note": "This is one small glass. Its step scatters from glass to glass by 0.6 to 1.2 V, depending on the layer, so only the mean of many is a prediction. A state's shares are of its weight inside VASP's PAW spheres, and another division would give other shares.", "zero_of_the_shifts": "The blank only adds HfO₂ to HfO₂, which should shift nothing, yet its vacuum step lies 0.26 ± 0.05 V from that of the stack with no layer, for an unknown cause. So the zero of these shifts is unsure by about that much, and those from the blank were mostly more negative than the measured ones.", "threshold_shift_of_all_cells_V": {"mean": -0.67, "standard_error": 0.079, "cells": 127, "mean_from_the_stack_with_no_layer": -0.409}, "r2SCAN": {"vacuum_step_hafnia_less_silica_eV": -2.172, "slab_gap_eV": 3.696, "highest_filled_state_shares": {"Si": 0.0, "O": 0.97, "Hf": 0.0, "Ca": 0.0, "Gd": 0.03}, "lowest_empty_state_shares": {"Si": 0.0, "O": 0.15, "Hf": 0.85, "Ca": 0.0, "Gd": 0.0}, "threshold_shift_V": 0.8, "largest_force_left_eV_per_angstrom": 0.162, "dopants": {"Ca": {"effective_coordination_number": 5.56, "oxygen_bond_angstrom": 2.385, "share_of_its_oxygens_on_Si": 0.36, "share_of_its_oxygens_on_Hf": 0.64}, "Gd": {"effective_coordination_number": 4.76, "oxygen_bond_angstrom": 2.262, "share_of_its_oxygens_on_Si": 0.52, "share_of_its_oxygens_on_Hf": 0.43}}, "Si_O_Si_bridges": 42, "oxygens_on_one_Si": 12, "O_O_bonds": 0}, "structure_from_the_learned_potentials": {"cell_angstrom": [10.5, 10.5, 29.0], "elements": "Si Si Si O Si O Si O O O O Si Si Si Si O O Si O Si Si O O Si O Si O O Si O O Si O Si O Si Si O Si Si Si O O O O O O O O Si O O O O Si O O O O O O O O O O O O O O O O O O Hf Hf O O O O O O O O O Hf O O O O O O O O Hf O O O Hf O Hf O O Hf O Hf Hf Hf O O O Hf O O Hf Hf O O Hf O O Hf Hf O O O Hf Hf O O Hf Hf O Hf O O O O Hf Hf O O Hf O O O O Ca Gd O O Gd Gd Gd O O O O O Gd O Gd O Ca", "tags": "1011110001110111010111011010011010000100011100000101010010010000010101112111121121112221222121112212112211222222221122221121211112112121121212211111111111111111111", "positions_angstrom": [[4.458, 6.286, 10.582], [4.583, 10.281, 6.165], [8.263, 5.192, 11.241], [1.42, 9.579, 10.587], [0.218, 9.074, 11.503], [8.286, 3.881, 10.179], [7.96, 3.932, 8.551], [3.571, 0.845, 5.407], [2.392, 4.998, 7.669], [8.773, 4.614, 14.763], [5.683, 6.938, 9.692], [7.36, 7.921, 15.102], [2.43, 1.911, 5.924], [6.647, 1.951, 12.55], [4.497, 3.15, 10.457], [2.972, 2.987, 11.057], [4.439, 0.126, 7.768], [1.837, 2.338, 12.059], [9.932, 1.533, 7.424], [9.542, 5.788, 14.008], [9.484, 1.304, 11.322], [3.182, 0.688, 9.92], [4.771, 2.489, 8.946], [2.76, 10.272, 11.156], [4.723, 4.711, 10.375], [3.667, 1.329, 8.57], [3.059, 6.572, 9.811], [2.744, 3.464, 5.496], [8.448, 7.494, 6.722], [7.463, 9.458, 14.572], [8.233, 1.924, 12.152], [3.612, 7.319, 6.452], [4.469, 6.69, 12.162], [7.721, 10.218, 5.984], [0.664, 5.128, 5.804], [2.115, 6.365, 8.501], [6.062, 6.389, 8.191], [0.345, 2.191, 11.345], [2.249, 4.91, 6.044], [8.604, 1.15, 8.277], [9.87, 1.815, 5.82], [5.623, 2.574, 11.468], [9.74, 8.332, 10.506], [8.512, 6.275, 10.023], [9.361, 3.34, 5.482], [0.924, 1.578, 5.355], [7.606, 2.42, 8.092], [9.434, 7.773, 8.0], [8.337, 8.736, 5.682], [9.74, 7.135, 9.435], [4.711, 6.505, 7.331], [2.338, 0.788, 12.385], [7.852, 10.403, 7.596], [0.683, 8.268, 12.804], [9.651, 4.77, 6.226], [9.295, 4.494, 7.799], [0.641, 6.36, 9.198], [6.132, 10.405, 5.638], [3.072, 6.178, 5.396], [9.45, 5.548, 12.37], [4.128, 8.732, 5.866], [7.008, 7.414, 7.416], [8.808, 6.131, 5.892], [6.715, 4.896, 8.18], [2.352, 7.602, 7.462], [1.831, 3.56, 17.724], [8.712, 0.802, 5.24], [9.853, 10.376, 12.115], [2.51, 1.845, 7.551], [9.021, 0.91, 9.82], [8.82, 7.252, 14.597], [1.747, 3.128, 13.419], [8.713, 1.608, 23.686], [3.128, 6.838, 19.564], [8.913, 10.352, 19.62], [6.099, 4.832, 16.158], [9.999, 0.03, 17.95], [8.682, 3.359, 21.732], [1.377, 8.896, 15.397], [6.821, 1.527, 16.698], [1.028, 8.594, 23.76], [4.675, 8.541, 20.067], [4.499, 6.886, 17.988], [1.904, 5.011, 19.952], [4.837, 5.096, 22.216], [8.716, 8.6, 23.696], [8.68, 10.347, 21.74], [1.898, 6.526, 17.933], [5.957, 3.35, 21.92], [3.467, 1.601, 23.698], [8.685, 6.858, 21.73], [4.579, 1.613, 20.095], [0.712, 6.853, 21.93], [3.147, 3.35, 19.596], [3.815, 1.687, 15.432], [9.602, 5.049, 20.013], [3.468, 8.591, 23.686], [7.426, 6.849, 23.312], [2.111, 1.56, 19.487], [10.092, 5.104, 22.217], [3.475, 5.33, 14.604], [7.075, 3.672, 18.469], [7.421, 3.354, 23.312], [3.433, 6.83, 21.738], [8.662, 7.026, 19.582], [0.787, 1.616, 17.89], [10.093, 8.599, 22.229], [3.427, 10.353, 21.741], [3.428, 3.341, 21.732], [3.466, 5.087, 23.692], [10.093, 1.602, 22.224], [1.026, 1.602, 23.754], [1.023, 5.102, 23.75], [7.424, 10.351, 23.32], [5.904, 8.35, 18.326], [2.196, 8.643, 19.601], [0.705, 3.352, 21.934], [2.177, 10.348, 23.33], [6.277, 8.597, 23.744], [0.706, 10.349, 21.946], [8.653, 3.166, 19.628], [5.584, 5.116, 18.064], [6.272, 5.1, 23.741], [1.116, 1.494, 15.912], [8.713, 5.108, 23.683], [0.602, 5.112, 18.405], [5.868, 1.727, 18.44], [6.865, 6.43, 18.969], [4.517, 3.281, 18.072], [2.176, 6.844, 23.323], [3.353, 10.279, 19.51], [2.391, 10.41, 17.604], [4.836, 1.601, 22.222], [9.926, 8.612, 20.111], [6.274, 1.607, 23.745], [9.97, 1.651, 20.084], [7.477, 1.381, 19.585], [4.844, 8.595, 22.219], [2.595, 0.033, 15.627], [5.952, 10.351, 21.936], [9.775, 6.673, 18.01], [2.177, 3.348, 23.321], [5.958, 6.846, 21.921], [4.505, 5.067, 19.983], [9.766, 3.248, 17.905], [7.559, 8.885, 19.308], [0.803, 8.506, 17.751], [7.746, 3.455, 16.117], [4.184, 9.525, 14.695], [0.577, 5.879, 14.513], [2.497, 3.492, 15.331], [5.389, 8.798, 12.903], [5.75, 0.686, 15.019], [5.065, 10.297, 18.158], [6.191, 7.19, 14.263], [6.109, 0.442, 12.823], [3.827, 9.225, 11.617], [6.485, 2.714, 14.016], [5.572, 5.172, 13.793], [6.972, 8.011, 16.664], [2.202, 7.118, 14.069], [6.926, 5.196, 12.092], [9.869, 9.393, 14.314]]}, "structure_after_r2SCAN": {"cell_angstrom": [10.5, 10.5, 29.0], "elements": "Si Si Si O Si O Si O O O O Si Si Si Si O O Si O Si Si O O Si O Si O O Si O O Si O Si O Si Si O Si Si Si O O O O O O O O Si O O O O Si O O O O O O O O O O O O O O O O O O Hf Hf O O O O O O O O O Hf O O O O O O O O Hf O O O Hf O Hf O O Hf O Hf Hf Hf O O O Hf O O Hf Hf O O Hf O O Hf Hf O O O Hf Hf O O Hf Hf O Hf O O O O Hf Hf O O Hf O O O O Ca Gd O O Gd Gd Gd O O O O O Gd O Gd O Ca", "tags": "1011110001110111010111011010011010000100011100000101010010010000010101112111121121112221222121112212112211222222221122221121211112112121121212211111111111111111111", "positions_angstrom": [[4.448, 6.221, 10.553], [4.583, 10.281, 6.165], [8.377, 5.136, 11.155], [1.539, 9.417, 10.468], [0.343, 8.968, 11.426], [8.347, 3.821, 10.145], [7.96, 3.932, 8.551], [3.571, 0.845, 5.407], [2.392, 4.998, 7.669], [9.108, 4.373, 14.557], [5.677, 6.927, 9.708], [7.599, 7.668, 14.826], [2.43, 1.911, 5.924], [6.851, 1.816, 12.396], [4.599, 3.098, 10.471], [3.146, 2.887, 11.192], [4.439, 0.126, 7.768], [1.937, 2.15, 12.021], [9.932, 1.533, 7.424], [9.829, 5.586, 13.812], [9.65, 1.193, 11.242], [3.159, 0.696, 9.907], [4.771, 2.489, 8.946], [2.868, 10.131, 11.056], [4.758, 4.665, 10.355], [3.667, 1.329, 8.57], [3.056, 6.528, 9.809], [2.744, 3.464, 5.496], [8.448, 7.494, 6.722], [7.688, 9.191, 14.254], [8.446, 1.875, 12.082], [3.612, 7.319, 6.452], [4.406, 6.592, 12.136], [7.721, 10.218, 5.984], [0.664, 5.128, 5.804], [2.115, 6.365, 8.501], [6.062, 6.389, 8.191], [0.528, 2.044, 11.17], [2.249, 4.91, 6.044], [8.604, 1.15, 8.277], [9.87, 1.815, 5.82], [5.814, 2.578, 11.416], [9.748, 8.276, 10.516], [8.522, 6.236, 9.948], [9.361, 3.34, 5.482], [0.924, 1.578, 5.355], [7.606, 2.42, 8.092], [9.434, 7.773, 8.0], [8.337, 8.736, 5.682], [9.753, 7.112, 9.409], [4.711, 6.505, 7.331], [2.437, 0.582, 12.348], [7.852, 10.403, 7.596], [0.875, 8.15, 12.684], [9.651, 4.77, 6.226], [9.295, 4.494, 7.799], [0.651, 6.344, 9.195], [6.132, 10.405, 5.638], [3.072, 6.178, 5.396], [9.64, 5.4, 12.183], [4.128, 8.732, 5.866], [7.008, 7.414, 7.416], [8.808, 6.131, 5.892], [6.715, 4.896, 8.18], [2.352, 7.602, 7.462], [2.109, 3.076, 17.516], [8.712, 0.802, 5.24], [10.034, 10.293, 12.06], [2.51, 1.845, 7.551], [9.062, 0.816, 9.786], [9.066, 7.012, 14.393], [1.691, 2.878, 13.393], [9.031, 1.155, 23.336], [3.444, 6.402, 19.234], [9.215, 9.889, 19.289], [6.472, 4.511, 15.947], [10.294, -0.443, 17.627], [9.001, 2.906, 21.382], [1.678, 8.558, 15.206], [7.167, 1.12, 16.437], [1.346, 8.141, 23.41], [4.993, 8.109, 19.758], [4.822, 6.458, 17.688], [2.222, 4.579, 19.663], [5.155, 4.643, 21.866], [9.034, 8.147, 23.346], [8.998, 9.894, 21.39], [2.219, 6.042, 17.627], [6.275, 2.896, 21.57], [3.785, 1.147, 23.348], [9.004, 6.405, 21.38], [4.91, 1.18, 19.771], [1.031, 6.399, 21.58], [3.45, 2.902, 19.277], [4.03, 1.377, 15.205], [9.924, 4.598, 19.702], [3.787, 8.138, 23.336], [7.745, 6.396, 22.962], [2.436, 1.116, 19.243], [10.411, 4.651, 21.867], [3.714, 5.006, 14.476], [7.358, 3.245, 18.247], [7.74, 2.901, 22.962], [3.752, 6.376, 21.388], [8.979, 6.594, 19.258], [1.088, 1.134, 17.64], [10.411, 8.146, 21.879], [3.746, 9.9, 21.391], [3.746, 2.887, 21.382], [3.785, 4.634, 23.342], [10.412, 1.148, 21.874], [1.344, 1.149, 23.404], [1.342, 4.649, 23.4], [7.742, 9.898, 22.97], [6.208, 7.937, 18.048], [2.551, 8.209, 19.227], [1.023, 2.898, 21.584], [2.496, 9.894, 22.98], [6.596, 8.144, 23.394], [1.024, 9.896, 21.596], [8.97, 2.705, 19.302], [5.906, 4.698, 17.82], [6.59, 4.647, 23.391], [1.286, 1.036, 15.654], [9.032, 4.655, 23.333], [0.904, 4.666, 18.14], [6.193, 1.322, 18.136], [7.185, 6.022, 18.653], [4.823, 2.861, 17.759], [2.494, 6.39, 22.973], [3.675, 9.868, 19.175], [2.695, 10.088, 17.313], [5.154, 1.148, 21.872], [10.251, 8.163, 19.775], [6.592, 1.154, 23.395], [10.299, 1.188, 19.733], [7.817, 0.928, 19.242], [5.163, 8.142, 21.869], [2.839, -0.292, 15.315], [6.27, 9.897, 21.586], [10.09, 6.21, 17.706], [2.495, 2.894, 22.971], [6.277, 6.393, 21.571], [4.816, 4.628, 19.678], [10.054, 2.823, 17.596], [7.877, 8.434, 19.022], [1.124, 8.046, 17.419], [8.121, 3.087, 15.848], [4.4, 9.221, 14.368], [0.866, 5.701, 14.25], [2.72, 3.194, 15.182], [5.704, 8.551, 12.532], [5.98, 0.363, 14.771], [5.38, 9.883, 17.856], [6.369, 6.959, 14.079], [6.338, 0.288, 12.546], [4.025, 9.135, 11.397], [6.712, 2.485, 13.904], [5.789, 4.868, 13.735], [7.289, 7.773, 16.405], [2.553, 6.9, 13.795], [7.046, 5.223, 11.995], [10.134, 9.221, 14.265]]}, "run_times": ["melt and quench of 2 cells with the learned potential PET-MAD, 64 runs (163 atoms): 2,271 to 5,568 s each on 4 vCPUs (AMD EPYC, Intel Xeon).", "r²SCAN relaxation in VASP, 127 runs (163 atoms): 936 to 10,244 s each on 16 vCPUs (AMD EPYC, Intel Xeon).", "HSE06 single point in VASP, 4 runs (163 atoms): 1,462 to 2,427 s each on 16 vCPUs (AMD EPYC, Intel Xeon)."]}